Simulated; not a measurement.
{"formula": "MnPd4Au2", "space_group": "P1", "property": "orbital make-up of the electronic states", "method": {"name": "r²SCAN, with Löwdin's projections of the states", "program": "our DFT code", "known_error": "In our tests on 61 crystals, our DFT code and VASP agreed within 0.05 eV on a centre and 1 point on a share nine times in ten, but another choice of orbitals often changes a share by 10 to 60% of itself, and typically moves a centre by 0.1 eV, or by 0.3 for an early metal's d and 0.7 for a metal's p."}, "notes": ["Our DFT code projects the states on free atoms' orbitals, made orthogonal by Löwdin's method, and our own script averages over energy, so counts and shares are approximate.", "A shell's centre is the mean energy of the middle 80% of its filled states, over all its element's atoms, and its marks are the means around their 10% and 90% points. Its count includes its share of the bonds, so a formally empty shell has one too.", "Energies are from the Fermi level, and states are counted down to −12 eV. A shell may have gaps between its marks, so its centre is a mean and needn't be a level. Weight in a distant band can pull a mark far out, and the centre too.", "Densities of states are of both spins, and are converged to about 5%, except beside narrow peaks and in dips. Those at the Fermi level are averaged over about 0.1 eV, so beside a steep edge they take in its tail.", "The rest of the states lies in shells that aren't named, such as most elements' outer s, or in no orbital, as between the atoms. Most metals' empty p shells aren't projected on, so their neighbours' counts and shares take in part of that weight.", "These states are calculated without spin–orbit coupling, which would split Au 5d.", "The remaining notes are on the crystal's structure and ground state.", "r²SCAN can give a metal moments that are too large, or that the real one lacks, and can choose the wrong order."], "structure": {"cell": {"a": 4.863, "b": 7.409, "c": 7.426, "alpha": 60.21, "beta": 83.84, "gamma": 70.96}, "sites": [["Mn", "1a", 0, 0, 0], ["Mn", "1a", 0.4974, 0.7877, 0.6263], ["Pd", "1a", 0.4871, 0.5129, 0.4869], ["Pd", "1a", 0.4872, 0.6529, 0.0588], ["Pd", "1a", 0.4912, 0.0729, 0.7751], ["Pd", "1a", 0.4939, 0.932, 0.2014], ["Pd", "1a", 0.9873, 0.5838, 0.2746], ["Pd", "1a", 0.9902, 0.4339, 0.7019], ["Pd", "1a", 0.9922, 0.2865, 0.1303], ["Pd", "1a", 0.9928, 0.861, 0.4211], ["Au", "1a", 0.49, 0.2192, 0.345], ["Au", "1a", 0.4959, 0.3602, 0.9134], ["Au", "1a", 0.9884, 0.7174, 0.8512], ["Au", "1a", 0.9911, 0.1487, 0.5639]], "relaxed_in": "r²SCAN", "starting_structure": "a calculated one from the Alexandria database"}, "values": {"filled_shells": {"Mn 3d": {"electrons_per_atom": 5.4, "centre_eV": -3.14, "lower_mark_eV": -4.9, "upper_mark_eV": -1.4}, "Pd 4d": {"electrons_per_atom": 9.4, "centre_eV": -2.35, "lower_mark_eV": -4.7, "upper_mark_eV": -0.6}, "Au 5d": {"electrons_per_atom": 9.7, "centre_eV": -4.33, "lower_mark_eV": -5.8, "upper_mark_eV": -1.7}}, "states_at_the_fermi_level_per_eV_per_atom": 0.36, "mean_states_per_eV_per_atom_in_ranges_from_the_fermi_level": {"−1.5 to 0 eV": 1.41, "−0.3 to 0 eV": 0.57, "0 to 0.3 eV": 0.3, "0 to 1.5 eV": 0.35}, "shares_at_the_fermi_level_percent": {"Pd 4d": 60, "Au 5d": 7, "Mn 3d": 3, "the rest": 29}, "states_at_the_fermi_level_per_eV_per_atom_of_its_element": {"Mn 3d": 0.085, "Pd 4d": 0.38, "Au 5d": 0.092}}, "ground_state": {"method": "r²SCAN", "program": "our DFT code", "energy_above_hull_meV_per_atom": 17, "magnetic_order": "antiferromagnetic"}, "notes_on_the_results": {"notes": ["Within 1.5 eV of the Fermi level the density of states, per eV and atom and averaged over about 0.1 eV, is highest (1.71) at the lower end of that range. Within 1.5 eV of the Fermi level it is lowest (0.29) at +0.20 eV."]}, "run_times": {"this_property": ["Our DFT code, r²SCAN single point with density of states (28 atoms, 144 k-points, 770-point k-mesh for the density of states, spin-polarised): 23 min on 16 vCPUs (Intel Xeon)."]}}